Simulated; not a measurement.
{"formula": "Y3Se4", "space_group": "C2/m", "property": "plasma frequency and Fermi velocity", "method": {"name": "r²SCAN+rVV10", "program": "The DFT code and BoltzTraP2 26.3.1", "known_error": "In our tests on 28 metals, its plasma frequencies missed the measured ones by 13% in the median and were mostly too high, most of all in the magnets Fe and FeSn, at 1.7 and 2.6 times the measured."}, "notes": ["BoltzTraP2 interpolated the bands from 783 irreducible k-points. The sums over the Fermi surface are at 300 K, without spin–orbit coupling. The plasma frequency is Drude's, unscreened. All electrons are taken to have one mean free path λ, which isn't calculated. Correlations that make electrons heavier are left out."], "caution": "The crystal's structure or ground state is in some doubt; see the notes after the results.", "structure": {"cell": {"a": 14.927, "b": 4.072, "c": 7.099, "beta": 116.54}, "sites": [["Y", "2a", 0, 0, 0], ["Y", "4i", 0.2675, 0, 0.2775], ["Se", "4i", 0.1215, 0, 0.4428], ["Se", "4i", 0.3645, 0, 0.0086]], "relaxed_in": "r²SCAN+rVV10", "starting_structure": "a calculated one from the Alexandria database"}, "values": {"plasma_frequency_eV": 2.11, "rms_fermi_velocity_1e5_m_per_s": 3.73, "resistivity_times_mean_free_path_1e-16_ohm_m2": 44.0, "lowest_plasma_frequency_eV": 0.82, "highest_plasma_frequency_eV": 2.87, "resistivity_times_mean_free_path_along_best_axis_1e-16_ohm_m2": 23.5, "resistivity_times_mean_free_path_along_worst_axis_1e-16_ohm_m2": 243}, "ground_state": {"method": "r²SCAN+rVV10", "program": "dft", "energy_above_hull_meV_per_atom": 58, "magnetic_order": "none"}, "notes_on_the_results": {"notes": ["The plasma frequency is 2.87 eV along b, 2.11 at 6° from c and 0.82 at 6° from the normal to the bc plane, with a root mean square of 2.11. On their own k-mesh, these sums have 0.34 states per eV and atom at the Fermi level.", "The resistivity times λ is 23.5 × 10⁻¹⁶ Ω m² along b, 46.6 at 4° from c and 243 at 4° from the normal to the bc plane, with a harmonic mean of 44.0.", "The remaining notes are on the crystal's structure and ground state.", "The crystal lies 58 meV per atom above another structure of this formula, one built by analogy with a form of Y₃Se₂S₂, in space group C2/m too but with its atoms arranged differently."]}, "run_times": {"this_property": ["r²SCAN+rVV10 single point with band energies, 5 runs (7 atoms, 240 k-points): from 9 s (bands at 783 k-points) to 19 s (bands at 296 k-points) on 16 vCPUs, summing to 68 s.", "BoltzTraP2, band interpolation and Boltzmann transport, 3 runs (7 atoms, 2 bands): from 2 s (112 irreducible k-points) to 4 s (783 irreducible k-points) on 4 vCPUs (AMD EPYC), summing to 8 s.", "Together these used 19 vCPU-minutes."]}}